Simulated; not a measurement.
{"formula": "NbMoGe4", "space_group": "C2/m", "property": "relaxed structure and formation energy", "method": {"name": "r²SCAN", "program": "dft", "known_error": "On alloys and other crystals with few anions or none in our tests, it missed measured formation enthalpies by 0.05 eV per atom and volumes by 1.5% on average. Its competing phases and elements may have used any of our builds. Put on one zero, their energies agreed within 0.13 meV per atom in nine of ten, but about one magnetic run in fifty ended in another state."}, "notes": ["A learned potential took the relaxation's first steps, and DFT finished it. No distortion of lower symmetry was looked for, except any that an order of spins or orbitals brings, so the crystal may be unstable against one.", "The hull is built from a list of measured and predicted phases of these elements, in the same method. Most of those were relaxed by a learned potential and then loosely by DFT, which in a few left the potential's cell as it was.", "In our tests the cohesive energies of 22 transition metals missed by 0.4 eV per atom on average, and a compound carries its elements' errors in proportion.", "The states at the Fermi level are averaged over about 0.1 eV.", "A label such as Ge1 counts that element's sites, in the structure's order.", "The formation energy is relative to bcc Nb, bcc Mo and diamond Ge.", "Our list of phases has no other structure of this formula, so none was compared."], "structure": {"cell": {"a": 8.998, "b": 3.344, "c": 6.72, "beta": 111.86}, "sites": [["Nb", "2a", 0, 0, 0], ["Mo", "2c", 0, 0, 0.5], ["Ge", "4i", 0.3372, 0, 0.1736], ["Ge", "4i", 0.3378, 0, 0.6646]], "relaxed_in": "r²SCAN", "before_relaxation": {"source": "a calculated one from the Alexandria database", "space_group": "C2/m", "cell": {"a": 9.077, "b": 3.365, "c": 6.767, "beta": 111.79}, "sites": [["Nb", "2a", 0, 0, 0], ["Mo", "2c", 0, 0, 0.5], ["Ge", "4i", 0.337, 0, 0.1737], ["Ge", "4i", 0.3384, 0, 0.6649]]}}, "values": {"formation_energy_eV_per_atom": -0.171, "energy_above_hull_meV_per_atom": 65, "cohesive_energy_eV_per_atom": 4.77, "band_gap_eV": 0.0, "states_at_fermi_level_per_eV_per_atom": 0.3, "unenhanced_sommerfeld_coefficient_mJ_per_K2_per_mol_of_atoms": 0.71, "density_g_per_cm3": 8.48, "volume_Å3_per_atom": 15.64, "magnetic_order": "none", "dimensions_of_bonding": 3, "is_polar": false, "nearest_neighbours_Å": {"Mo–Ge": 2.71, "Nb–Ge": 2.75}, "neighbours": {"Nb": "10 Ge (8 at 2.75 and 2 at 2.82 Å), 2 Nb at 3.34 Å and 2 Mo at 3.36 Å", "Mo": "10 Ge (8 at 2.71 and 2 at 2.82 Å), 2 Mo at 3.34 Å and 2 Nb at 3.36 Å", "Ge1": "2 Mo at 2.71 Å, 5 Ge (1 at 2.71, 2 at 2.78 and 2 at 2.82 Å) and 3 Nb (2 at 2.75 and 1 at 2.82 Å)", "Ge2": "3 Mo (2 at 2.71 and 1 at 2.82 Å), 5 Ge (1 at 2.71, 2 at 2.75 and 2 at 2.78 Å) and 2 Nb at 2.75 Å"}, "lowest_mixture_of_other_formulas": [{"formula": "MoGe2", "space_group": "Pnma", "share_of_atoms": 0.5, "formation_energy_eV_per_atom": -0.144, "structure_is_from": "the Materials Project"}, {"formula": "NbGe2", "space_group": "P6_222", "share_of_atoms": 0.5, "formation_energy_eV_per_atom": -0.329, "structure_is_from": "the Materials Project"}], "energy_above_that_mixture_meV_per_atom": 65}, "notes_on_the_results": {"notes": ["No lower state came from starting with parallel or opposed spins."]}, "run_times": {"relaxation_and_ground_state": ["The learned potential PET-MAD, first guess at the structure, which DFT may not use (6 atoms): 9 s on 4 vCPUs (AMD EPYC).", "r²SCAN single point, 9 runs (6 atoms): from 12 s (392 k-points, light settings) to 30 s (392 k-points, spin-polarised, light settings) on 4 vCPUs (Intel Xeon), summing to 3.1 min.", "r²SCAN single point, 4 runs (12 atoms, spin-polarised, light settings): from 8 s (242 k-points) to 20 s (200 k-points) on 16 vCPUs, summing to 48 s.", "r²SCAN relaxation, 2 runs (6 atoms): 8 s (972 k-points, 4 steps) and 9 s (480 k-points, 5 steps) on 16 vCPUs (AMD EPYC).", "r²SCAN single point with band energies (6 atoms, 480 k-points, bands at 614 k-points): 8 s on 16 vCPUs (AMD EPYC).", "Together these used 33 vCPU-minutes."]}}